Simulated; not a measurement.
{"step": "CH3O* → HCHO* + H*", "face": "Mo(111)", "about": "Part of a network of reactions for the thermal atomic layer deposition of Mo on itself. The slab was cut from the crystal at rev-vdW-DF2's lattice (a = 3.149 Å), and is 9.7 Å thick, with its lowest 50% of atoms held. In rev-vdW-DF2 its surface energy is 8% above that of the lowest face that was tried, (110). In rev-vdW-DF2's tests of this slab with Cl, CO and an adatom, a finer k-mesh than the energies' moved an energy of adsorption by up to 0.03 eV (1.5%), a wider cell (where the site was the same) by 0.010 eV (0.6%), and more held layers by 0.06 eV (3.7%), where the percentages are of those energies' mean size.", "method": "Plane-wave PAW DFT in our DFT code. rev-vdW-DF2 made the structures and vibrations, from starts that learned potentials proposed, and r²SCAN+rVV10, optB88-vdW and RPBE are single points on those structures. optB88-vdW is close kin to rev-vdW-DF2, so their agreement shows little, and RPBE has no dispersion, so it binds large fragments too weakly. A star marks what is adsorbed. Each fragment is alone in its cell on a clean face, where a film that grows is crowded and rough. Energies are electronic, with no zero-point energy unless they say so. The slab is Mo84, with its lowest 42 atoms held, in a cell of 1.20 nm² by 27.5 Å, with a dipole correction. Its k-mesh is 2×2 shifted for structures and 3×3 shifted for energies, which are extrapolated from a Gaussian smearing of 0.2 eV. Each energy had a search for lower electronic states. rev-vdW-DF2's also tested for a magnet, and the other methods have spin only where it found one. Wavenumbers are with the slab held still, so by the reduced mass the stretch of a bond to one of its atoms is too low, by up to about half where that atom is much the lighter. Reactants and products are each at their lowest found, and apart, from runs that aren't among those timed here. Atoms count as bonded within 1.22 times the sum of their covalent radii plus 0.1 Å, and hollows of different stacking aren't told apart.", "search": "The learned potential PET-MAD began 18 scans and 40 guesses with the bonds half made, and refined the lowest, which it also tried at 24 other places. Another learned potential climbed from 32 copies of the lowest tops. DFT tried 2 of the lowest paths, and a lower one may exist. Moves between sites and conformers are taken to be faster than the step. One calculator jumped between all these structures, which is the likely cause of any warning on its trajectory's energy.", "known_errors": ["Against 15 barriers of small molecules on Ru, Rh, Ir and NiAl, derived from measurements (three are those of functionals that match molecular beams, one of them RPBE), the mean absolute error was 0.41 eV (46% of the mean size) in rev-vdW-DF2, 0.50 (55%) in r²SCAN+rVV10, 0.35 (39%) in optB88-vdW and 0.16 (18%) in RPBE. On average rev-vdW-DF2 put the 7 from the gas 0.56 eV (77%) too low, the 5 splittings on the surface 0.29 eV (31%) too low and the 3 recombinations 0.28 eV (22%) too high. In rev-vdW-DF2, 29 differences between them of over 0.2 eV (0.87 on average) were 58% off, and 86% had the right sign. So rev-vdW-DF2 missed our pass mark (0.2 eV and 25%, with differences under 50% off and 85% right in sign). RPBE met it. Trends between faces are barely tested. No measured case had a halogen, a precursor or a large ligand, or was on Mo or a silicide.", "A random 162 steps were searched again on PET-MAD alone, about three times as hard and from another seed. In rev-vdW-DF2 its top was over 0.1 eV lower (about 14% of a typical barrier) in 24, and that much higher in 11. Only 10 of the lower ones were converged saddles that lead to the products, and those were at most 0.5 eV lower.", "As a test of the program alone, VASP made r²SCAN+rVV10 single points on the same structures for 1099 steps of smaller fragments without spin. Its barriers differed from our DFT code's by a mean 0.004 eV (0.6% of their mean size), and by at most 0.03."], "outcome": "The top is a saddle that was converged on DFT's forces, with a negative curvature along its mode. DFT relaxations from its two sides gave the structures before and after it. Those could stop at 0.05 eV/Å, so either may be a shelf and no true minimum.", "top_above_the_reactants_eV": {"rev-vdW-DF2": 0.64, "r²SCAN+rVV10": 0.67, "optB88-vdW": 0.74, "RPBE": 0.81, "range": "0.17 eV, 24% of their mean size (0.10 eV without RPBE)"}, "reaction_energy_eV": {"rev-vdW-DF2": -0.14, "r²SCAN+rVV10": -0.19, "optB88-vdW": -0.09, "RPBE": -0.02, "range": "0.17 eV, 155% of their mean size (0.10 eV without RPBE)", "signs": "too near zero to tell"}, "rates": {"about": "By transition-state theory, at kT/h over the highest in free energy of the top and the two sides, with no tunnelling, diffusion or count of equivalent paths. Where two fragments meet, a constant is per site, and is to be multiplied by both coverages. The adsorbate's atoms vibrate harmonically on a rigid slab, with imaginary modes and those under 50 cm⁻¹ raised to that, which understates the entropy of what is loosely bound.", "°C": [200, 300, 400], "forward": {"rev-vdW-DF2_zero_point_change_to_the_top_eV": -0.18, "rev-vdW-DF2_prefactor_over_the_top_at_300_°C_per_s": "8.7e+11", "log10_rate_constant_per_s": {"rev-vdW-DF2": [7.1, 7.9, 8.6], "r²SCAN+rVV10": [6.7, 7.7, 8.3], "optB88-vdW": [6.0, 7.0, 7.8], "RPBE": [5.3, 6.5, 7.3], "range": [1.8, 1.4, 1.3], "range_without_RPBE": [1.1, 0.9, 0.8]}}, "backward": {"rev-vdW-DF2_zero_point_change_to_the_top_eV": -0.02, "rev-vdW-DF2_prefactor_over_the_top_at_300_°C_per_s": "5.0e+12", "log10_rate_constant_per_s": {"rev-vdW-DF2": [4.6, 6.0, 7.0], "r²SCAN+rVV10": [3.7, 5.3, 6.4], "optB88-vdW": [4.0, 5.6, 6.7], "RPBE": [4.0, 5.6, 6.6], "range": [0.9, 0.7, 0.6], "range_without_RPBE": [0.9, 0.7, 0.6]}}}, "in_rev-vdW-DF2": {"apart": {"CH3O*": "O to 2 Mo", "HCHO*": "C to 2 Mo; O to 2 Mo", "H*": "H to 2 Mo"}, "along_the_path": {"before": {"eV_against_the_top_on_the_structures_mesh": -0.63, "parting_C1–H4_Å": 1.11, "bonded": "O to 2 Mo"}, "top": {"eV_against_the_top_on_the_structures_mesh": 0.0, "parting_C1–H4_Å": 1.58, "bonded": "C to 1 Mo; H to 1 Mo; O to 2 Mo"}, "after": {"eV_against_the_top_on_the_structures_mesh": -0.69, "parting_C1–H4_Å": 2.91, "bonded": "C to 2 Mo; H to 3 Mo; O to 2 Mo"}}, "at_the_top": {"bonds_to_the_slab_Å": {"C1–Mo(s)": [2.35], "H4–Mo(s)": [1.85], "O5–Mo(s)": [2.14, 2.14]}, "own_bonds_Å": {"C1–H2": 1.12, "C1–H3": 1.1, "C1–O5": 1.4}, "bader_charge_e": -0.94, "bader_charges_e": {"C1": 0.3, "H2": 0.01, "H3": 0.03, "H4": -0.16, "O5": -1.12}, "work_function_eV": {"clean": 4.27, "with_it": 4.1}, "d_band_centre_of_the_bonded_atoms_when_clean_eV": -0.13, "largest_move_of_a_slab_atom_Å": 0.11, "wavenumbers_cm-1": "1013i 152 223 300 333 378 548 648 934 1119 1152 1367 1483 2772 2959", "structure_Å": "C1 0.00 0.00 1.76; H2 -0.55 0.82 2.28; H3 0.73 -0.44 2.45; H4 1.18 0.20 0.72; O5 -0.89 -0.95 1.26; Mo(s) 0.19 1.63 0.08; Mo(s) -1.56 -0.31 -0.66; Mo(s) -0.61 -2.70 0.06"}}, "run_times": ["a search for a fragment's poses with the learned potential PET-MAD (89 atoms): 257 s on 16 vCPUs (Intel Xeon).", "a search for a step's saddles with the learned potential PET-MAD (89 atoms): 860 s on 16 vCPUs (AMD EPYC).", "rev-vdW-DF2 search for a saddle and its ends in our DFT code, with the learned potential PET-MAD choosing the steps (89 atoms): 2,142 s on 16 vCPUs (Intel Xeon).", "rev-vdW-DF2 relaxation of a slab in our DFT code (84 atoms): 71 s on 16 vCPUs (Intel Xeon).", "rev-vdW-DF2 single point on a slab in our DFT code, with a search for lower electronic states, 2 runs (84 atoms): 73 to 595 s each on 16 vCPUs (AMD EPYC, Intel Xeon).", "r²SCAN+rVV10 single point on a slab in our DFT code, with a search for lower electronic states, 2 runs (84 to 89 atoms): 220 to 274 s each on 16 vCPUs (AMD EPYC).", "optB88-vdW single point on a slab in our DFT code, with a search for lower electronic states, 2 runs (84 to 89 atoms): 70 to 72 s each on 16 vCPUs (AMD EPYC).", "RPBE single point on a slab in our DFT code, with a search for lower electronic states, 2 runs (84 to 89 atoms): 80 to 134 s each on 16 vCPUs (AMD EPYC, Intel Xeon).", "searches for saddles and their ends with a learned potential, and not DFT (89 atoms): 12 s on one shared H100.", "a run of our DFT code that needed more memory (89 atoms): 476 s on 16 vCPUs (AMD EPYC).", "rev-vdW-DF2 single point on a slab in our DFT code, with a search for lower electronic states (89 atoms): 311 s on 32 vCPUs (Intel Xeon).", "rev-vdW-DF2 force constants of an adsorbate by finite differences in our DFT code (89 atoms): 748 s on 16 vCPUs (AMD EPYC)."]}